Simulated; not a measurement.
{"formula": "Mn5Al2B2", "space_group": "Cmce", "property": "magnetic moments under pressure", "method": {"name": "r²SCAN, from cells of slightly less and more volume with the shape and atoms relaxed, at 0 K", "program": "dft", "known_error": "In our tests of r²SCAN on three strongly magnetic metals, the net moment's fall with pressure was within 12% of the measured one in two of them, but three times too small in YFe₂, and in 29 crystals whose d ln m/d ln V was 1 or more, another meta-GGA found no magnetic order in half, and typically differed by a factor of two in the rest."}, "notes": ["r²SCAN can give V, Cr or Mn moments that are too large, or that the real metal lacks, and may then make it far too soft. In one test, on ten metals in which a third or more of the atoms were of those elements and had at least 1 μB, three bulk moduli were 24 to 43% below the measured ones, and the rest within 18%.", "The remaining notes are on the crystal's structure and ground state.", "r²SCAN can give a metal moments that are too large, or that the real one lacks, and can choose the wrong order."], "structure": {"cell": {"a": 13.573, "b": 5.518, "c": 5.483}, "sites": [["Mn", "4a", 0, 0, 0], ["Mn", "16g", 0.1067, 0.1779, 0.3181], ["Al", "8d", 0.2335, 0, 0], ["B", "8f", 0, 0.1139, 0.6157]], "relaxed_in": "r²SCAN", "starting_structure": "a calculated one from the Alexandria database"}, "values": {"log_moment_slope_with_log_volume": 1.41, "hydrostatic_bulk_modulus_GPa": 121}, "ground_state": {"method": "r²SCAN", "program": "dft", "energy_above_hull_meV_per_atom": 108, "magnetic_order": "antiferromagnetic"}, "notes_on_the_results": {"notes": ["With 2% less and more volume (steps of 0.02 in ln V), and the shape and atoms relaxed, in the same magnetic order, the pressure changes by +2.54 and −2.32 GPa, which is a bulk modulus of 121 GPa. Each 1% of volume changes a by 0.34%, b by 0.32% and c by 0.34%.", "The integral of the spin density's size, which is 1.55 μB per atom, changes by −2.86% when squeezed and by +2.78% when stretched, so d ln m/d ln V is 1.41."]}, "run_times": {"this_property": ["r²SCAN relaxation in a fixed cell, 6 runs (36 atoms, 240 k-points, spin-polarised): from 76 s (2 steps) to 2.4 min (4 steps) on 16 vCPUs (Intel Xeon), summing to 9.8 min."]}}